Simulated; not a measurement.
{"material": "amorphous SiO₂/largely crystalline HfO₂ with an oxide layer of 75% Gd and 25% In", "family": "dipole layers between amorphous silica and largely crystalline hafnia", "design": {"dopant": "Gd", "codopant": "In", "share": 25}, "added_cations_1e14_per_cm2": {"Gd": 5.44, "In": 1.81}, "method": "Learned potentials made this structure. NEP89 quenched the two films, and PET-MAD relaxed them, and then, with every mass set to 25 u, melted the middle of the stack at 5000 K, held it at 3200 K for 4.5 ps, cooled it to 1400 K in 9 ps and then to 100 K, and relaxed it. r²SCAN in VASP at 420 eV (PAW, Γ point, dipole correction) then relaxed it for up to 12 steps, towards 0.12 eV/Å. Atoms tagged 0 stayed where the potentials put them, and those tagged 2 moved as one body. A threshold shift is the vacuum step of a blank, which is the same stack with a layer of HfO₂, less this stack's. The learned potential is poor for open 4f shells, so it melted Y in place of Gd, and only the DFT relaxation tells the two apart. There Gd is trivalent, with its 4f electrons held in the core, so their levels are left out of the gap. Our DFT code has no PAW file of Eu, Gd or Yb with 4f in the core, so VASP calculated these cells. The undoped ones are our DFT code's.", "check_against_measurements": "This method missed its check: for six elements, differences between mean shifts were 0.32 V off, where 0.25 was allowed and predicting no change gives 0.44. That supports a large change's direction, and not its size. The other quantities are unchecked. Measured with Gd alone, in other stacks: about −0.35 V from a cap of unknown dose, though +0.11 V without the gate's silicon overlayer (Caraveo-Frescas et al., Applied Physics Letters, 2012). No measured shift was compared for In.", "limits": "There is no silicon channel, gate metal or fixed charge, and the layer was put at the interface by hand. The potentials have no explicit long-range electrostatics. PET-MAD's energies favour large dipoles more than r²SCAN's do, so it probably exaggerates differences between layers. The slab's free faces can set its gap. The melt's height is fixed by an assumed volume for each oxide, which the added thickness mostly repeats.", "note": "This is one small glass. Its step scatters from glass to glass by 0.6 to 1.2 V, depending on the layer, so only the mean of many is a prediction. A state's shares are of its weight inside VASP's PAW spheres, and another division would give other shares.", "zero_of_the_shifts": "The blank only adds HfO₂ to HfO₂, which should shift nothing, yet its vacuum step lies 0.26 ± 0.05 V from that of the stack with no layer, for an unknown cause. So the zero of these shifts is unsure by about that much, and those from the blank were mostly more negative than the measured ones.", "threshold_shift_of_all_cells_V": {"mean": -0.324, "standard_error": 0.075, "cells": 127, "mean_from_the_stack_with_no_layer": -0.064}, "r2SCAN": {"vacuum_step_hafnia_less_silica_eV": -1.683, "slab_gap_eV": 3.682, "highest_filled_state_shares": {"Si": 0.0, "O": 0.9, "Hf": 0.02, "Gd": 0.08, "In": 0.0}, "lowest_empty_state_shares": {"Si": 0.02, "O": 0.4, "Hf": 0.07, "Gd": 0.1, "In": 0.41}, "threshold_shift_V": -0.158, "largest_force_left_eV_per_angstrom": 0.128, "dopants": {"Gd": {"effective_coordination_number": 4.95, "oxygen_bond_angstrom": 2.255, "share_of_its_oxygens_on_Si": 0.41, "share_of_its_oxygens_on_Hf": 0.45}, "In": {"effective_coordination_number": 4.12, "oxygen_bond_angstrom": 2.093, "share_of_its_oxygens_on_Si": 0.56, "share_of_its_oxygens_on_Hf": 0.33}}, "Si_O_Si_bridges": 44, "oxygens_on_one_Si": 10, "O_O_bonds": 0}, "structure_from_the_learned_potentials": {"cell_angstrom": [10.5, 10.5, 29.0], "elements": "Si O O O O Si Si O O O Si O Si O O Si Si O Si Si O O O O O O O Si O O Si O O O O O O O Si O Si Si O O Si O Si O O O O Si O O O O Si O O O Si O O Si O O Si O O Si Si Si O O O O Hf O O Hf Hf O O O O O Hf O O O O O Hf O O O Hf O O O O O O Hf O O Hf Hf Hf O O O O O Hf O O Hf Hf Hf O O Hf O O Hf O O O O Hf Hf O O Hf O Hf O Hf Hf O Hf Hf O Gd O Gd O O O O Gd Gd O O O O Gd In O Gd In O O", "tags": "11111010010010001101010101001101001111001001101010010010000111100101101111211121121112111212112221221111212212122111111222222121212211222212222211111111111111111111", "positions_angstrom": [[9.235, 5.224, 12.982], [7.201, 3.296, 16.402], [1.6, 8.352, 11.291], [8.589, 1.629, 12.747], [7.516, 0.534, 16.162], [1.683, 9.349, 5.784], [9.296, 6.633, 9.512], [3.358, 4.165, 8.38], [4.925, 0.256, 5.541], [6.532, 7.8, 12.012], [9.61, 0.079, 5.968], [5.833, 0.377, 8.008], [2.792, 2.045, 11.235], [0.012, 7.313, 8.66], [5.95, 8.423, 5.212], [5.747, 9.278, 8.278], [8.512, 2.172, 9.855], [1.463, 2.905, 11.289], [7.364, 8.308, 6.056], [7.422, 2.785, 12.358], [2.105, 6.207, 7.627], [0.192, 4.642, 12.5], [8.967, 1.576, 5.79], [8.05, 4.287, 12.486], [4.511, 8.769, 7.333], [5.567, 9.033, 9.865], [7.072, 8.589, 7.639], [4.584, 9.181, 5.738], [8.825, 0.625, 10.356], [2.609, 0.392, 11.579], [1.116, 0.447, 8.089], [3.779, 2.368, 12.466], [8.209, 4.13, 6.48], [3.106, 8.949, 5.061], [8.849, 6.827, 12.911], [2.501, 6.129, 12.478], [7.198, 2.591, 10.752], [5.471, 10.246, 12.349], [8.014, 2.541, 6.712], [8.266, 6.064, 8.38], [8.127, 7.931, 11.931], [0.682, 6.831, 7.255], [0.907, 7.991, 6.177], [0.182, 10.404, 12.132], [5.414, 8.886, 11.493], [1.533, 2.036, 8.074], [9.086, 0.311, 11.915], [8.243, 2.182, 8.284], [1.435, 4.913, 9.822], [2.145, 10.183, 7.096], [6.48, 2.259, 6.304], [1.384, 9.943, 11.09], [10.131, 0.107, 7.526], [10.202, 5.732, 6.599], [9.701, 5.506, 10.564], [7.892, 6.78, 5.887], [8.597, 5.654, 6.831], [3.987, 2.076, 7.114], [8.492, 9.428, 5.648], [8.621, 7.816, 10.405], [0.368, 4.177, 10.82], [3.351, 6.596, 9.941], [9.777, 3.083, 10.216], [5.31, 1.259, 6.745], [0.48, 10.253, 5.09], [3.499, 2.012, 9.774], [3.064, 2.584, 8.312], [1.125, 10.334, 9.572], [4.026, 8.184, 11.897], [2.675, 5.5, 8.947], [2.844, 7.217, 11.388], [9.095, 10.483, 16.287], [3.77, 2.779, 20.146], [2.265, 0.036, 14.568], [1.959, 9.324, 22.126], [7.136, 6.052, 16.538], [6.013, 1.606, 16.653], [2.228, 3.291, 14.857], [8.957, 9.324, 22.124], [3.694, 9.506, 18.456], [1.983, 6.902, 19.824], [3.709, 8.998, 23.938], [3.935, 8.013, 19.831], [3.917, 5.526, 15.031], [0.258, 0.17, 20.21], [1.954, 1.352, 21.924], [0.371, 4.201, 18.51], [0.257, 5.456, 20.248], [8.885, 9.044, 15.437], [5.458, 4.073, 22.124], [0.082, 2.645, 19.733], [8.959, 4.076, 22.128], [5.628, 6.896, 19.922], [5.238, 0.542, 18.202], [3.708, 1.305, 23.878], [0.207, 6.557, 23.889], [3.71, 10.437, 22.408], [9.043, 5.238, 18.244], [7.208, 6.556, 23.884], [1.959, 4.076, 22.123], [4.581, 8.673, 16.941], [7.166, 0.377, 20.336], [3.718, 0.243, 20.269], [5.555, 1.659, 19.829], [0.211, 3.746, 23.937], [7.274, 7.888, 19.741], [5.458, 7.852, 23.514], [0.207, 10.439, 22.409], [7.048, 4.568, 18.056], [7.207, 3.746, 23.939], [2.163, 2.962, 18.19], [0.207, 9.0, 23.937], [8.956, 1.352, 21.927], [9.174, 0.292, 18.024], [3.672, 4.244, 18.75], [9.828, 1.179, 15.287], [3.67, 5.486, 20.335], [8.882, 1.341, 19.762], [9.03, 6.837, 19.724], [8.957, 7.852, 23.515], [8.959, 6.604, 21.93], [3.709, 6.556, 23.886], [5.457, 2.601, 23.514], [5.456, 1.351, 21.928], [0.208, 1.306, 23.88], [2.023, 1.587, 19.81], [7.206, 8.997, 23.938], [2.095, 0.366, 18.196], [5.456, 6.599, 21.93], [0.336, 9.949, 16.518], [8.958, 2.601, 23.513], [1.957, 7.853, 23.518], [10.469, 3.33, 16.778], [7.096, 5.332, 20.125], [0.208, 5.191, 22.415], [5.459, 9.323, 22.122], [3.709, 5.19, 22.413], [7.209, 1.305, 23.885], [0.312, 9.379, 18.531], [7.209, 5.188, 22.412], [1.957, 6.604, 21.933], [1.958, 2.601, 23.51], [7.209, 10.439, 22.411], [3.708, 3.747, 23.938], [5.136, 6.801, 16.197], [5.298, 3.161, 18.075], [1.673, 5.382, 14.294], [9.495, 7.879, 18.005], [0.624, 7.18, 15.016], [8.465, 9.426, 12.484], [1.999, 8.298, 18.3], [1.557, 1.664, 16.121], [4.357, 3.526, 14.212], [9.4, 4.975, 14.62], [2.014, 5.499, 18.304], [7.472, 2.673, 19.2], [0.23, 7.977, 20.14], [9.126, 6.951, 16.073], [8.972, 3.057, 15.383], [5.191, 5.735, 18.206], [0.506, 9.238, 14.439], [3.966, 0.442, 13.517], [4.576, 1.592, 15.325], [6.293, 2.762, 13.457]]}, "structure_after_r2SCAN": {"cell_angstrom": [10.5, 10.5, 29.0], "elements": "Si O O O O Si Si O O O Si O Si O O Si Si O Si Si O O O O O O O Si O O Si O O O O O O O Si O Si Si O O Si O Si O O O O Si O O O O Si O O O Si O O Si O O Si O O Si Si Si O O O O Hf O O Hf Hf O O O O O Hf O O O O O Hf O O O Hf O O O O O O Hf O O Hf Hf Hf O O O O O Hf O O Hf Hf Hf O O Hf O O Hf O O O O Hf Hf O O Hf O Hf O Hf Hf O Hf Hf O Gd O Gd O O O O Gd Gd O O O O Gd In O Gd In O O", "tags": "11111010010010001101010101001101001111001001101010010010000111100101101111211121121112111212112221221111212212122111111222222121212211222212222211111111111111111111", "positions_angstrom": [[9.351, 5.186, 12.908], [7.534, 3.154, 16.308], [1.712, 8.34, 11.322], [8.803, 1.634, 12.719], [7.794, 0.413, 16.048], [1.683, 9.349, 5.784], [9.313, 6.599, 9.511], [3.358, 4.165, 8.38], [4.925, 0.256, 5.541], [6.638, 7.741, 12.014], [9.61, 0.079, 5.968], [5.833, 0.377, 8.008], [2.91, 2.0, 11.194], [0.012, 7.313, 8.66], [5.95, 8.423, 5.212], [5.747, 9.278, 8.278], [8.572, 2.123, 9.835], [1.572, 2.854, 11.221], [7.364, 8.308, 6.056], [7.569, 2.725, 12.364], [2.105, 6.207, 7.627], [0.291, 4.559, 12.423], [8.967, 1.576, 5.79], [8.11, 4.26, 12.51], [4.511, 8.769, 7.333], [5.615, 8.978, 9.855], [7.072, 8.589, 7.639], [4.584, 9.181, 5.738], [8.898, 0.581, 10.338], [2.733, 0.355, 11.535], [1.116, 0.447, 8.089], [3.958, 2.332, 12.369], [8.209, 4.13, 6.48], [3.106, 8.949, 5.061], [8.975, 6.798, 12.907], [2.607, 6.078, 12.445], [7.291, 2.546, 10.77], [5.66, 10.192, 12.302], [8.014, 2.541, 6.712], [8.266, 6.064, 8.38], [8.234, 7.91, 11.944], [0.682, 6.831, 7.255], [0.907, 7.991, 6.177], [0.302, 10.384, 12.096], [5.527, 8.826, 11.475], [1.533, 2.036, 8.074], [9.214, 0.28, 11.893], [8.243, 2.182, 8.284], [1.442, 4.923, 9.812], [2.145, 10.183, 7.096], [6.48, 2.259, 6.304], [1.495, 9.924, 11.06], [10.131, 0.107, 7.526], [10.202, 5.732, 6.599], [9.7, 5.448, 10.559], [7.892, 6.78, 5.887], [8.597, 5.654, 6.831], [3.987, 2.076, 7.114], [8.492, 9.428, 5.648], [8.695, 7.796, 10.415], [0.43, 4.108, 10.778], [3.394, 6.586, 9.92], [9.862, 3.015, 10.163], [5.31, 1.259, 6.745], [0.48, 10.253, 5.09], [3.58, 1.97, 9.722], [3.064, 2.584, 8.312], [1.178, 10.3, 9.555], [4.138, 8.139, 11.905], [2.675, 5.5, 8.947], [2.942, 7.191, 11.383], [9.377, 10.365, 16.179], [4.107, 2.659, 19.982], [2.52, -0.111, 14.478], [2.304, 9.224, 21.953], [7.392, 5.88, 16.404], [6.302, 1.504, 16.514], [2.465, 3.129, 14.711], [9.303, 9.224, 21.951], [4.014, 9.413, 18.343], [2.315, 6.794, 19.668], [4.054, 8.897, 23.766], [4.275, 7.897, 19.679], [4.07, 5.446, 14.994], [0.587, 0.067, 20.064], [2.3, 1.251, 21.751], [0.694, 4.103, 18.35], [0.592, 5.341, 20.089], [9.158, 8.935, 15.327], [5.803, 3.972, 21.951], [0.392, 2.531, 19.539], [9.304, 3.976, 21.955], [5.947, 6.766, 19.762], [5.553, 0.452, 18.072], [4.053, 1.205, 23.706], [0.552, 6.457, 23.716], [4.055, 10.336, 22.235], [9.355, 5.15, 18.104], [7.554, 6.456, 23.711], [2.304, 3.975, 21.95], [4.895, 8.614, 16.825], [7.504, 0.274, 20.183], [4.037, 0.131, 20.124], [5.908, 1.558, 19.678], [0.556, 3.646, 23.765], [7.596, 7.742, 19.579], [5.803, 7.751, 23.341], [0.552, 10.338, 22.236], [7.352, 4.458, 17.907], [7.552, 3.646, 23.767], [2.472, 2.865, 18.072], [0.552, 8.899, 23.764], [9.301, 1.252, 21.755], [9.489, 0.19, 17.897], [3.997, 4.128, 18.606], [10.115, 1.056, 15.19], [4.01, 5.372, 20.177], [9.209, 1.243, 19.613], [9.358, 6.724, 19.585], [9.303, 7.752, 23.342], [9.304, 6.503, 21.757], [4.055, 6.455, 23.713], [5.803, 2.5, 23.341], [5.801, 1.251, 21.755], [0.553, 1.205, 23.708], [2.353, 1.483, 19.66], [7.552, 8.897, 23.766], [2.418, 0.256, 18.066], [5.801, 6.499, 21.758], [0.626, 9.809, 16.405], [9.303, 2.5, 23.341], [2.302, 7.753, 23.345], [10.794, 3.297, 16.6], [7.408, 5.209, 19.972], [0.554, 5.09, 22.242], [5.804, 9.222, 21.949], [4.054, 5.089, 22.24], [7.554, 1.204, 23.712], [0.632, 9.264, 18.404], [7.554, 5.087, 22.24], [2.302, 6.503, 21.76], [2.304, 2.5, 23.337], [7.555, 10.338, 22.238], [4.053, 3.646, 23.765], [5.411, 6.735, 16.043], [5.62, 3.06, 17.925], [1.818, 5.23, 14.261], [9.793, 7.801, 17.91], [0.872, 7.062, 14.982], [8.572, 9.409, 12.472], [2.327, 8.204, 18.187], [1.847, 1.503, 16.019], [4.561, 3.475, 14.15], [9.611, 4.896, 14.53], [2.34, 5.391, 18.164], [7.781, 2.553, 19.064], [0.569, 7.857, 19.998], [9.372, 6.831, 15.992], [9.27, 2.936, 15.233], [5.491, 5.62, 18.063], [0.762, 9.09, 14.293], [4.188, 0.422, 13.463], [4.754, 1.506, 15.309], [6.488, 2.566, 13.494]]}, "run_times": ["melt and quench of 2 cells with the learned potential PET-MAD, 64 runs (164 atoms): 2,525 to 8,018 s each on 4 vCPUs (AMD EPYC, Intel Xeon).", "r²SCAN relaxation in VASP, 128 runs (164 atoms): 1,011 to 12,956 s each on 16 vCPUs (AMD EPYC, Intel Xeon).", "HSE06 single point in VASP, 4 runs (164 atoms): 1,352 to 2,880 s each on 16 vCPUs (AMD EPYC)."]}